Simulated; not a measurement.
{"formula": "ZnTi0.875Ge0.125O3", "space_group": "R-3", "property": "random alloy", "of": {"alloy": "ZnTi1-xGexO3", "x": 0.125}, "method": {"name": "r²SCAN on a special quasirandom cell of 120 atoms, at 0 K and without the entropy of mixing; the gap is HSE06's without spin–orbit coupling, self-consistent on one k-point, plus what a dense mesh adds in the end members, and with degenerate band edges averaged", "program": "The DFT code, and icet 4.0 for the arrangement"}, "notes": ["A point with no name holds a band edge of an end member, and in the alloy may lie on a valley's slope.", "In our tests two codes' mixing energies differed by up to 1.3 meV per atom, which here would be 0.06 eV in the interaction parameter.", "The cell holds only 3 Ge atoms, so it is a rough stand-in for a random alloy, above all for the bowing.", "The distances are means over each shared site's 6 nearest atoms.", "Coordinates of k are in the reciprocal axes of the conventional cell."], "values": {"band_gap_eV": 4.78, "band_gap_with_spin_orbit_eV": 4.78, "gap_type": "indirect", "valence_top_at": "near k = (0.52, −0.42, 0.21)", "conduction_bottom_at": "near k = (0.09, 0.39, 0.33)", "least_direct_gap_eV": 4.88, "gaps_to_the_conduction_edge_at_other_points_eV": {"near k = (0.3, −0.13, 0.26)": 4.99, "near k = (0.13, 0.11, 0.35)": 5.0, "Γ": 5.08}, "bowing_at_this_x_eV": 3.37, "end_members_gaps_in_this_structure_eV": {"ZnTiO3": 4.77, "ZnGeO3": 4.42}, "mixing_energy_meV_per_atom": 5.8, "interaction_parameter_eV_per_shared_site": 0.266, "formation_energy_eV_per_atom": -2.537, "density_g_per_cm3": 5.33, "volume_Å3_per_atom": 10.25, "volume_above_vegards_law_percent": 0.0, "mean_nearest_neighbour_distances_Å": {"Ti–O": 1.98, "Ge–O": 1.92}}, "structure": {"cell": {"a": 5.061, "c": 13.859}, "sites": [["Zn", "6c", 0, 0, 0.1385], [{"Ti": 0.875, "Ge": 0.125}, "6c", 0, 0, 0.353], ["O", "18f", 0.0166, 0.3714, 0.9213]], "relaxed_in": "r²SCAN", "starting_structure": "one between the relaxed ZnTiO3 and ZnGeO3, both begun in the structure of ZnTiO3, which is a calculated one from the Materials Project"}, "ground_state": {"method": "r²SCAN", "program": "dft", "energy_above_hull_meV_per_atom": 19}, "notes_on_the_results": {"notes": ["The bowing is of the gap from near k = (0.52, −0.42, 0.21) to near k = (0.09, 0.39, 0.33), which is 4.77 eV in ZnTiO3 and 7.80 in ZnGeO3.", "Among measured and predicted phases the hull is of Zn2Ti3O8 (P4_332), Zn2GeO4 (P4_122) and ZnO (P6_3mc), and lies 13 meV per atom below the end members in this structure, from which the mixing energy is taken.", "The structure is the supercell's average, in ZnTiO3's symmetry, and the atoms lie up to 0.08 Å from its sites. A learned potential took the relaxation's first steps, and DFT finished it.", "The formation energy is relative to hcp Zn, diamond Ge, ω-Ti (lower in r²SCAN than its usual form) and O₂ molecules.", "The Zn₂GeO₄ on the hull lies 8 meV per atom below a measured form, which is in space group R-3 (COD 9014631)."], "on_the_method": {"known_error": "In our tests on 35 oxides of early transition metals to which it gave over 4 eV, HSE06's gap was always wider than the measured one, mostly an edge of absorption, by 1.0 eV on average."}}, "run_times": {"this_property": ["r²SCAN single point, 2 runs (10 atoms): 6 s (432 k-points) and 9 s (98 k-points, spin-polarised) on 4 vCPUs (Intel Xeon).", "r²SCAN relaxation (10 atoms, 98 k-points, 5 steps): 7 s on 4 vCPUs (Intel Xeon 6975P-C).", "r²SCAN single point with band energies, 3 runs (10 atoms, 98 k-points): from 5 s (bands at 30 k-points) to 11 s (bands at 31 k-points) on 4 vCPUs (Intel Xeon), summing to 23 s.", "The learned potential PET-MAD, first guess at the structure, which DFT may not use (10 atoms): 11 s on 4 vCPUs (AMD EPYC).", "r²SCAN single point, 5 runs (10 atoms): from 8 s (98 k-points, spin-polarised) to 10 s (96 k-points) on 4 vCPUs (AMD EPYC), summing to 46 s.", "r²SCAN relaxation, 3 runs (10 atoms): from 7 s (4×4×4 k-mesh, 2 steps) to 10 s (98 k-points, 6 steps) on 4 vCPUs (AMD EPYC), summing to 27 s.", "r²SCAN relaxation (120 atoms, 2×2×2 k-mesh, 4 steps): 68 s on 16 vCPUs (AMD EPYC).", "r²SCAN single point with band energies, 5 runs (10 atoms): from 5 s (98 k-points, bands at 19 k-points) to 13 s (98 k-points, bands at 139 k-points) on 4 vCPUs (AMD EPYC), summing to 38 s.", "r²SCAN single point with band energies (120 atoms, 1 k-point, bands at 13 k-points): 48 s on 16 vCPUs (AMD EPYC).", "The learned potential PET-MAD, relaxations of the shaken end members, with the choice of their supercell (120 atoms): 60 s on 4 vCPUs (AMD EPYC).", "HSE06 single point with band energies, 4 runs (10 atoms, bands at 5 k-points): from 11 s (4×4×4 k-mesh) to 14 s (12 k-points) on 16 vCPUs (AMD EPYC), summing to 51 s.", "icet and the learned potential PET-MAD, search for a special quasirandom structure, and its relaxation to start DFT from (120 atoms): 85 s on 4 vCPUs (AMD EPYC).", "r²SCAN+SOC single point with band energies, 2 runs (10 atoms, 12 k-points, bands at 5 k-points): 12 s each on 4 vCPUs (AMD EPYC).", "HSE06 single point with unfolded bands (120 atoms, 1 k-point, bands at 5 k-points): 36 min on 16 vCPUs (AMD EPYC).", "Together these used 11 vCPU-hours.", "Its runs, timed or not, include those on its pure end members."]}}